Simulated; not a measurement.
{"formula": "CeCu2In", "space_group": "Fm-3m", "property": "phonon spectrum", "method": {"name": "harmonic phonons by finite displacements in r²SCAN", "program": "The DFT code for the forces and phonopy 4.13 for the interpolation, with our own scripts for the force constants and sums", "known_error": "In our tests on crystals that r²SCAN makes magnetic metals, the highest optical frequency at Γ, without any longitudinal shift, was typically 4% from the measured one and at worst 19% (12 crystals), but it gave a stable ferromagnet (hcp Co) a large imaginary mode in two programs."}, "notes": ["The force constants are from frozen waves at 6 distinct wavevectors, on a superlattice that is at least 13 Å across.", "The electrons are smeared by 0.15 eV, which weakens any anomaly that comes from the Fermi surface.", "The sums over the modes are given whether or not the crystal survives to each temperature, and leave out anharmonicity, thermal expansion, the electrons' part and the spins' part.", "The k-points can move a metal's low modes far: in our tests a denser mesh raised one by half in one metal, and made a large imaginary one real in another.", "The spectrum is that of this magnetic state, and weak moments that the real metal lacks could hide an instability.", "An instability that the Fermi surface causes between the calculated wavevectors could be missed, as could a weak one to a uniform strain.", "The Debye temperature is that of a Debye spectrum with the same mean frequency, and can lie far from the usual one, which rests on the sound waves.", "The dispersion's lines are in the reciprocal axes of the conventional cell, and run from Γ up to the wave that doubles the primitive cell. A point with * is interpolated, which is least sure for the lowest branches, and can make a real mode imaginary.", "The remaining notes are on the crystal's structure and ground state.", "r²SCAN leaves the 4f electron of trivalent Ce at the Fermi level, which can make an insulator a metal. A partly filled 4f shell has several states in r²SCAN, and a calculation can end in one that is up to 0.1 eV per atom above the lowest.", "r²SCAN can give a metal moments that are too large, or that the real one lacks, and can choose the wrong order."], "caution": "The crystal's structure or ground state is in some doubt; see the notes after the results.", "values": {"has_imaginary_modes": false, "highest_frequency_cm-1": 161, "optical_frequencies_at_gamma_cm-1": [94, 94, 94, 118, 118, 118, 157, 157, 157], "frequencies_at_zone_boundary_cm-1": {"X": [40, 40, 87, 96, 96, 96, 105, 107, 107, 144, 161, 161], "L": [68, 68, 81, 85, 85, 90, 117, 123, 123, 147, 154, 154]}, "dispersion_cm-1": {"(ζ, 0, 0)": {"ζ = 0": [0, 0, 0, 94, 94, 94, 118, 118, 118, 157, 157, 157], "ζ = 1/4*": [24, 24, 50, 88, 88, 98, 117, 120, 120, 151, 158, 158], "ζ = 1/2": [40, 40, 81, 81, 83, 104, 111, 120, 120, 143, 160, 160], "ζ = 3/4*": [43, 43, 87, 87, 94, 97, 106, 115, 115, 142, 161, 161], "ζ = 1": [40, 40, 87, 96, 96, 96, 105, 107, 107, 144, 161, 161]}, "(ζ, ζ, 0)": {"ζ = 0": [0, 0, 0, 94, 94, 94, 118, 118, 118, 157, 157, 157], "ζ = 1/4*": [35, 41, 62, 84, 89, 97, 119, 119, 121, 150, 155, 158], "ζ = 1/2": [59, 60, 61, 93, 100, 101, 114, 115, 116, 145, 154, 155], "ζ = 3/4*": [50, 53, 77, 82, 101, 102, 105, 108, 115, 150, 155, 157], "ζ = 1": [40, 40, 87, 96, 96, 96, 105, 107, 107, 144, 161, 161]}, "(ζ, ζ, ζ)": {"ζ = 0": [0, 0, 0, 94, 94, 94, 118, 118, 118, 157, 157, 157], "ζ = 1/8*": [25, 25, 40, 89, 93, 93, 119, 119, 119, 154, 156, 156], "ζ = 1/4*": [46, 46, 70, 89, 91, 91, 117, 121, 121, 149, 156, 156], "ζ = 3/8*": [61, 61, 75, 87, 87, 103, 109, 122, 122, 147, 155, 155], "ζ = 1/2": [68, 68, 81, 85, 85, 90, 117, 123, 123, 147, 154, 154]}}, "density_of_states": {"bin_width_cm-1": 10, "percent_of_modes": [0, 0, 0, 1, 5, 7, 6, 5, 9, 11, 11, 16, 4, 0, 7, 17, 1]}, "mean_frequency_cm-1": 105, "mean_frequency_by_element_cm-1": {"Ce": 121, "Cu": 96, "In": 106}, "debye_temperature_of_the_mean_frequency_K": 201, "widest_gap_cm-1": 19, "branch_groups": [{"branches": 9, "range_cm-1": [0, 123], "kinetic_energy_percent": {"Cu": 58, "In": 30, "Ce": 13}}, {"branches": 3, "range_cm-1": [142, 161], "kinetic_energy_percent": {"Ce": 62, "Cu": 26, "In": 11}}], "zero_point_energy_meV_per_atom": 19.5, "vibrational_free_energy_meV_per_atom": {"50 K": 18, "100 K": 12, "200 K": -17, "298 K": -57, "600 K": -224, "1000 K": -505}, "vibrational_entropy_J_per_K_mol_atoms": {"50 K": 7.0, "100 K": 18.7, "200 K": 34.2, "298 K": 43.8, "600 K": 61.1, "1000 K": 73.7}, "isochoric_heat_capacity_J_per_K_mol_atoms": {"50 K": 12.7, "100 K": 20.5, "200 K": 23.7, "298 K": 24.4, "600 K": 24.8, "1000 K": 24.9}, "isochoric_specific_heat_at_298_K_J_per_g_K": 0.255, "mean_on_site_force_constant_N_per_m": {"Ce": 136, "Cu": 39, "In": 81}, "rms_displacement_along_one_axis_at_298_K_Å": {"Ce": 0.087, "Cu": 0.135, "In": 0.088}, "rms_displacement_along_one_axis_at_0_K_Å": {"Ce": 0.035, "Cu": 0.056, "In": 0.039}}, "structure": {"cell": {"a": 6.743}, "sites": [["Ce", "4a", 0, 0, 0], ["Cu", "8c", 0.25, 0.25, 0.25], ["In", "4b", 0.5, 0.5, 0.5]], "relaxed_in": "r²SCAN", "starting_structure": "a measured one from the Crystallography Open Database"}, "ground_state": {"method": "r²SCAN", "program": "dft", "energy_above_hull_meV_per_atom": 32, "magnetic_order": "ferromagnetic", "kind_of_order_is_decided_in_this_method": false}, "notes_on_the_results": {"notes": ["The zone's boundary is listed only where a wave doubles the cell. The softest mode there has 71% of its kinetic energy on Cu and 29% on Ce, and moves the atoms mostly across the wavevector. Cu moves furthest.", "The forces are those of its calculated ferromagnetic order at 0 K.", "The remaining notes are on the crystal's structure and ground state.", "The magnetic order is undecided, since the lowest states are too close to rank with confidence."]}, "run_times": {"this_property": ["r²SCAN single point (4 atoms, 12×12×12 k-mesh, spin-polarised): 88 s on 4 vCPUs (Intel Xeon).", "r²SCAN single point, 10 runs (spin-polarised): from 2.7 min (4 atoms, 12×12×12 k-mesh) to 41 min (16 atoms, 432 k-points) on 16 vCPUs, summing to 3.1 h.", "r²SCAN single point (16 atoms, 432 k-points, spin-polarised): 29 min on 32 vCPUs (Intel Xeon).", "r²SCAN single point, with its SCF unconverged, 5 runs (spin-polarised): from 20 min to 74 min (both of those: 16 atoms, 432 k-points) on 16 vCPUs, summing to 3.7 h.", "phonopy, phonon spectrum and thermal properties from given force constants (4 atoms): 2 s on 4 vCPUs (AMD EPYC).", "phonopy, phonon density of states from given force constants (4 atoms): 3 s on 4 vCPUs (AMD EPYC).", "phonopy, phonon dispersion from given force constants (4 atoms): 2 s on 4 vCPUs (AMD EPYC).", "Together these used 124 vCPU-hours."]}}